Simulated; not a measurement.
{"formula": "BaYCuTe3", "space_group": "Cmcm", "property": "point defect", "of": {"defect": "Y vacancy"}, "method": {"name": "HSE06 supercell at one k-point, with the atoms held where r²SCAN+rVV10 left them after a search in PBEsol, and corrected for its size", "program": "VASP 6.6.1, with our DFT code for the band gap and the permittivities, and pydefect 0.10.1 for the correction"}, "notes": ["Charges from +1 to −3 were calculated, in a supercell of 48 atoms whose images lie 9.9 Å apart. There, at one mean-value k-point, away from Γ, VASP relaxed 29 defect structures with PBEsol, and then, with r²SCAN+rVV10, the best at each charge that the defect held. A relaxation stops, often at its first step in the second functional, once it is predicted to gain under 4 meV more in the first or 8 meV in the second, and that gain is counted. One that runs out of steps may have up to 50 meV left. The size correction (after Kumagai and Oba) uses a static permittivity of 13.5 to 17.6 by axis.", "At a charge of −1 or above, the vacancy's holes can bond the anions around it in many ways. So further starting structures brought those anions together, or moved one towards the empty site. The most promising new structures, if any, were also relaxed in r²SCAN+rVV10, and count where it finds them clearly lower. A still lower one isn't ruled out.", "The remaining notes are on the crystal's structure and ground state.", "r²SCAN+rVV10 puts Cu's and Ag's filled d levels too high, so such a compound's gap is typically 0.6 to 1.1 eV too narrow, and can close.", "With spin–orbit coupling a gap in r²SCAN+rVV10 is usually too narrow, so it needn't be nearer the real one than the gap without."], "caution": "Some of these results are doubtful; see the notes after them.", "structure": {"cell": {"a": 4.41, "b": 14.79, "c": 11.355}, "sites": [["Ba", "4c", 0, 0.2507, 0.25], ["Y", "4a", 0, 0, 0], ["Cu", "4c", 0, 0.5334, 0.25], ["Te", "4c", 0, 0.9306, 0.25], ["Te", "8f", 0, 0.3625, 0.5613]], "relaxed_in": "r²SCAN+rVV10", "starting_structure": "a measured one from the Crystallography Open Database"}, "values": {"host_band_gap_eV": 1.16}, "ground_state": {"method": "r²SCAN+rVV10", "program": "our DFT code", "energy_above_hull_meV_per_atom": 0, "magnetic_order": "none"}, "notes_on_the_results": {"notes": ["VASP then ran HSE06 on four of the defect's structures and on the perfect cell, with the atoms held. Those are the states that were stable in r²SCAN or might become so, and the hybrid hasn't tested any other charge. The valence-band top is the perfect cell's highest level, moved by r²SCAN's step from its k-point to the true top, and the gap of 1.2 eV is HSE06's by our DFT code. These values leave out spin–orbit coupling, which narrows the ground state's gap by 0.19 eV.", "The study in r²SCAN has these doubts. A separate search, for the crystal's doping limits, found this defect lower, with a formation energy at the valence-band top of 2.34 eV at a charge of −2. So which charges are stable isn't settled, nor is any level or energy that this undercuts. Whether a charge more positive than −2 is stable isn't known, since that turns on an energy that this method can't give. The hybrid ran only on its structures, so a level beside a charge of −1, −2 and −3 isn't settled here either.", "As the Fermi level rises through the gap, the defect's charge seems to go from +1 to −1, then −3. (+1/−1) isn't settled, and came out 0.26 eV above the valence-band top and 0.90 eV below the conduction-band bottom. It takes more than one electron at once (negative U), and there the charge 0 lies 0.19 eV higher. (−1/−3) isn't settled: at a charge of −2, the search for a trapped hole found only one that has at most a quarter of its orbital on any one atom, and whose depth this method can't give. Such a carrier can still be a small polaron that one atom shares with its neighbours. By r²SCAN or r²SCAN+rVV10, with the self-interaction taken out, most that we examined had over two thirds of their orbital on seven atoms. The charge of −1 may not be stable at all, since the state at a charge of −2 may lie lower.", "Counting from the valence-band top, the study from r²SCAN+rVV10's energies, in the same gap, has (+1/−1) unsettled at 0.08 eV; (−1/−3) unsettled at 0.44 eV. Not all of that study's levels are settled.", "At a charge of −3, its 6 nearest Te (at first 3.02 to 3.08 Å away) move by up to 0.1 Å outwards and 0.2 Å inwards, and its 4 nearest Cu (at first 3.63 Å away) move about 0.05 Å outwards. At a charge of −1, with two unpaired electrons and 51% of the atoms' spin on six Te, its 6 nearest Te (at first 3.02 to 3.08 Å away) move by up to 0.2 Å outwards and 0.3 Å inwards, and its 4 nearest Cu (at first 3.63 Å away) move by under 0.05 Å on average. At a charge of +1, one Te atom nearby moves 2.4 Å, into the empty site, and then has 4 Te at 2.94 to 3.08 Å and 1 Cu at 3.17 Å.", "At a charge of −1 a carrier has a wide orbital, which in so small a cell gains up to 0.09 eV too much by exchange with itself, so it may be bound that much less.", "These further numbers aren't settled. By HSE06's own states, at +1, 0, −1 and −3, (−1/−3) lies 0.44 eV above the valence-band top. The energy of a hole in a wide orbital depends on the cell. At its one k-point, the perfect crystal's highest filled level lies 0.28 eV below the valence-band top, and the hole gains up to 0.09 eV by exchange with itself.", "Each charge's spin was chosen at a k-point that splits degenerate levels, and in PBEsol unless another came close there, so a higher one may be the true one. At a charge of +1 it has in effect become Te on Y's site beside a vacancy of Te. No barrier to that change was calculated, so a plain vacancy may persist, with other levels. Only the nearest neighbours are listed, so longer bonds may be left out."], "on_the_method": {"known_error": "This sort of defect wasn't checked systematically, but donors' levels deeper than 0.1 eV were 0.3 eV from measured ones on average, and anion vacancies' 0.5 eV."}}, "run_times": {"this_property": ["Our DFT code, r²SCAN single point, 2 runs (12 atoms): 10 s (24 k-points) and 18 s (120 k-points) on 4 vCPUs (AMD EPYC).", "Our DFT code, r²SCAN single point with band energies (12 atoms, 80 k-points, bands at 82 k-points): 15 s on 16 vCPUs (AMD EPYC).", "Our DFT code, r²SCAN single point with band energies (12 atoms, 80 k-points, bands at 17 k-points): 11 s on 4 vCPUs (AMD EPYC).", "Our DFT code, HSE06 single point with band energies (12 atoms, 48 k-points, bands at 1 k-point): 3.0 min on 16 vCPUs (AMD EPYC).", "Our DFT code, HSE06 single point (12 atoms, 48 k-points): 2.6 min on 16 vCPUs (AMD EPYC).", "Our DFT code, r²SCAN single point with band energies (12 atoms, 81 k-points, bands at 4 k-points): 20 s on 4 vCPUs (AMD EPYC).", "Our DFT code, r²SCAN DFPT Γ-point phonons, permittivity and Born charges with their ground state (12 atoms, 80 k-points, 605-point k-mesh for the density and further k-points of its own for the field's response): 2.7 min on 16 vCPUs (AMD EPYC).", "pydefect, finite-size charge corrections, 38 runs: 2 to 4 s each on 4 vCPUs, summing to 97 s.", "Its runs, timed or not, include those on the perfect crystal, and the semilocal search for the defect's structures."]}}